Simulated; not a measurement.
{"material": "amorphous Al₅₀Ba₂₄Si₁₈La₈ oxynitride with 22% N", "nominal_atomic_percent": {"Al": 21.51, "Ba": 10.33, "La": 3.44, "N": 12.53, "O": 44.44, "Si": 7.74}, "how_its_cells_were_made": "The learned potential PET-MAD-S 1.6 cooled 6 melts of about 99 atoms (starting temperature 3800 to 4200 K) at 84 to 91 K/ps, with its pressure corrected to DFT's, to 45% of their starting temperature, and then to 300 K in a few ps. VASP, in r²SCAN+rVV10 without spin, then relaxed each glass's atoms and volume at 0 K. Springs kept the hot anions from pairing. So fast a quench leaves more disorder than a real glass has, and the composition may really crystallise or unmix.", "cells": 6, "density": {"method": "The volume that VASP's r²SCAN+rVV10 gave after the learned potential's quench.", "known_error": "It was 4% from the measured density (root mean square) in 45 oxide glasses and dense films.", "g_per_cm3": 4.01}, "thermal_conductivity": {"method": "Calculated by the harmonic theory of Allen and Feldman, in r²SCAN+rVV10 without spin, by our plane-wave PAW DFT code. That relaxed each cell's atoms again at its volume, to 0.003 eV/Å, and found its force constants by perturbation theory, at 500 eV and Γ. They were interpolated to 4×4×4 wavevectors, with the long-ranged forces of the Born charges. A mode's diffusivity sums its couplings to the others by the heat flux, and we gave that sum's delta function a Gaussian's standard deviation of 1.3 meV, which is four spacings of the lower half of the modes. The modes have Bose–Einstein statistics, and the structure is frozen at every temperature. Anharmonicity, the long free paths of sound waves, any electrons' heat and a film's interfaces are left out.", "known_error": "It usually reads low, and it failed its check on films. For about 55 bulk oxide glasses at room temperature, it gave a median 0.8 of the measured value, and 0.65 to 1.1 for eight in ten. About a quarter of those were measured as diffusivities, which we multiplied by our own heat capacities. For 19 oxide and nitride films the median was 0.8 too, but that range was 0.5 to 1.6, and it predicted the changes between one laboratory's films no better than assuming none. In–Zn and In–Ga–Zn oxides read 0.45 to 0.75, and no oxide of Hf or Zr could be checked. Other temperatures are nearly unchecked, and the cold values can be much lower still, as Si₃N₄'s was at 100 K.", "numerical_tests": "In tests on three to fourteen oxide cells each, other k-points, a higher cutoff or HSE06 moved the value at 300 K by under 2%. Twice the atoms moved Al₂O₃'s by 2%, and SiO₂'s by −1 ± 8%. VASP's force constants, with our own sum, agreed within 3% in two cells.", "at_300_k_w_per_m_k": 0.693, "its_standard_error_over_the_cells": 0.02, "by_cell_at_300_k_w_per_m_k": {"1": 0.712, "2": 0.684, "3": 0.638, "4": 0.74, "5": 0.66, "6": 0.727}, "thermal_diffusivity_at_300_k_mm2_per_s": 0.358, "by_temperature_w_per_m_k": {"100 K": 0.335, "150 K": 0.472, "200 K": 0.571, "250 K": 0.642, "300 K": 0.693, "400 K": 0.76, "500 K": 0.799, "600 K": 0.822}}, "minimum_thermal_conductivity": {"method": "Cahill and Pohl's formula, for comparison, with the speeds of sound from Voigt's averages of VASP's r²SCAN+rVV10 elastic constants. For those a learned potential proposed how the ions follow a strain.", "known_error": "For about 75 oxides and nitrides, the value at 300 K was a median 1.0 times the measured one, and 0.7 to 1.6 for eight in ten. Such cells' Young's moduli average about a fifth under the measured ones, so the speeds are probably a tenth low.", "longitudinal_and_transverse_speeds_km_per_s": [5.38, 2.91], "at_300_k_w_per_m_k": 0.92, "at_high_temperature_w_per_m_k": 1.0}, "thermodynamics": {"method": "Our harmonic sums over the same r²SCAN+rVV10 modes of our DFT code, at constant volume.", "known_error": "They weren't checked against measurements. They leave out anharmonicity, expansion, the glass transition and the configurational entropy.", "heat_capacity_j_per_g_k": {"100 K": 0.199, "150 K": 0.292, "200 K": 0.37, "250 K": 0.433, "300 K": 0.482, "400 K": 0.552, "500 K": 0.595, "600 K": 0.622}, "vibrational_entropy_at_300_k_j_per_k_and_mole_of_atoms": 18.4, "zero_point_energy_mev_per_atom": 81.1}, "vibrations": {"method": "Our sums over the same harmonic r²SCAN+rVV10 modes and Allen–Feldman diffusivities of our DFT code, with the cells pooled. A participation ratio is 1 where all atoms share a mode's energy equally.", "known_error": "They weren't checked against measurements. In four cells of various glasses, VASP's wavenumbers agreed within about 5 cm⁻¹ (root mean square). So small a cell describes the lowest band poorly, and overstates a localised mode's participation ratio.", "columns": ["per cent of the modes", "their mean diffusivity in mm²/s", "per cent of the conductivity at 300 K", "their mean participation ratio at Γ", "per cent of the infrared intensity at Γ, by the Born charges of every cell"], "by_wavenumber_per_cm": {"0 to 100": [10.9, 0.449, 19.6, 0.12, 1.3], "100 to 200": [14.5, 0.411, 23.1, 0.35, 5.3], "200 to 300": [13.6, 0.417, 20.3, 0.43, 4.9], "300 to 400": [13.0, 0.392, 16.4, 0.42, 7.8], "400 to 500": [10.4, 0.314, 9.2, 0.38, 8.9], "500 to 600": [8.0, 0.233, 4.4, 0.3, 7.5], "600 to 700": [8.3, 0.202, 3.2, 0.26, 14.3], "700 to 800": [7.3, 0.16, 1.8, 0.17, 18.6], "800 to 900": [6.8, 0.158, 1.3, 0.14, 14.8], "900 to 1000": [5.2, 0.149, 0.7, 0.09, 11.4], "1000 to 1100": [1.6, 0.089, 0.1, 0.04, 3.8], "1100 to 1200": [0.4, 0.046, 0.0, 0.02, 1.3]}}, "dielectric_response": {"method": "Perturbation theory in r²SCAN+rVV10 by our DFT code, on a shifted 2×2×2 mesh, with the ions' part from the harmonic modes at Γ. One soft mode can dominate that part in a cell, so these are medians over every cell.", "known_error": "These weren't themselves checked against measurements. In 356 oxide cells both constants were a median 2% above those of a method in VASP, whose static constant erred by about 25% against measured oxides. That one was 1.6 to 1.8 times too high for five of nine films with much La or Zr, and only 0.4 to 0.6 of the four highest measured constants, those of Nb₂O₅, SrTa₂O₆, LaLuO₃ and a bismuth borate.", "electronic_dielectric_constant": 3.23, "static_dielectric_constant": 11.1, "mean_born_charges_e": {"Al": 2.53, "Ba": 2.66, "La": 3.84, "N": -2.31, "O": -2.01, "Si": 2.97}}, "run_times": ["r²SCAN+rVV10 relaxation, perturbation theory with a field and Allen–Feldman sums in our DFT code, 6 runs (97 to 100 atoms): 384 to 655 s each on 16 vCPUs (AMD EPYC)."]}